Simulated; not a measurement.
{"formula": "MgSiAsP", "space_group": "I2_12_12_1", "property": "effective masses", "method": {"name": "r²SCAN without spin–orbit coupling or phonons, as the bare bands' conductivity masses, averaged over each edge's carriers at 300 K", "program": "The DFT code and BoltzTraP2 26.3.1", "known_error": "In our tests against HSE06 with spin–orbit coupling, r²SCAN's mean masses were 8% off for the electrons of 12 semiconductors and 13% off for the holes of nine, which were mostly too light."}, "notes": ["A carrier's mass is the harmonic mean over directions.", "The distance to the next band is the least at one k-point, among the states within 0.1 eV of the edge.", "The remaining notes are on the crystal's structure and ground state.", "The gap in r²SCAN is typically 20 to 30% too narrow, by our tests."], "structure": {"cell": {"a": 5.78, "b": 5.853, "c": 10.44}, "sites": [["Mg", "4c", 0, 0.25, 0.1172], ["Si", "4c", 0, 0.25, 0.621], ["As", "4a", 0.2838, 0, 0.25], ["P", "4b", 0.25, 0.5452, 0]], "relaxed_in": "r²SCAN", "starting_structure": "a calculated one, made by putting other elements into a structure from the Materials Project or the Crystallography Open Database and relaxing it with the learned potential PET-OMat"}, "values": {"electron_mass_mₑ": 0.36, "electron_masses_by_direction_mₑ": {"along a": 0.34, "along b": 0.35, "along c": 0.39}, "electron_density_of_states_mass_mₑ": 0.35, "effective_density_of_conduction_states_at_300_K_per_cm3": 5.3e+18, "conduction_bottom_at": "Γ", "distance_to_the_next_conduction_band_eV": 1.04, "hole_mass_mₑ": 0.49, "hole_masses_by_direction_mₑ": {"along c": 0.35, "along a": 0.61, "along b": 0.63}, "hole_density_of_states_mass_mₑ": 0.48, "effective_density_of_valence_states_at_300_K_per_cm3": 8.3e+18, "valence_top_at": "Γ", "distance_to_the_next_valence_band_eV": 0.18}, "ground_state": {"method": "r²SCAN", "program": "dft", "energy_above_hull_meV_per_atom": 5, "magnetic_order": "none"}, "run_times": {"this_property": ["r²SCAN single point with band energies (8 atoms, 72 k-points, bands at 58 k-points): 13 s on 4 vCPUs (AMD EPYC).", "r²SCAN single point with band energies, 5 runs (8 atoms, 72 k-points): from 7 s (bands at 264 k-points) to 15 s (bands at 285 k-points) on 16 vCPUs (AMD EPYC), summing to 47 s.", "BoltzTraP2, band interpolation and Boltzmann transport (8 atoms, 4 bands, 840 irreducible k-points): 30 s on 4 vCPUs (AMD EPYC).", "Together these used 15 vCPU-minutes."]}}